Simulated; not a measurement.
{"formula": "HgCdGe2O6", "space_group": "C2/c", "property": "band gap", "method": {"name": "HSE06, without phonons or spin–orbit coupling, but for the values that name the coupling", "program": "dft", "known_error": "In our tests on 31 oxides and halides of Zn, Cd, Ga, In, Ge, Sn or Sb, HSE06's gap was nearly always narrower than the measured one, by 0.55 eV on average."}, "notes": ["HSE06's band edges were sought on its k-mesh, at points where the ground state's bands lie at or near their edges, and where its own levels pointed to a narrower gap. So a place that symmetry doesn't fix is usually taken from those bands, and is only rough.", "The change that spin–orbit coupling makes to the gap is from HSE06 made self-consistent with it.", "Coordinates of k are in the reciprocal axes of the conventional cell."], "structure": {"cell": {"a": 10.456, "b": 9.951, "c": 5.617, "beta": 109.03}, "sites": [["Hg", "4e", 0, 0.221, 0.25], ["Cd", "4e", 0, 0.5981, 0.25], ["Ge", "8f", 0.2, 0.0801, 0.7428], ["O", "8f", 0.125, 0.4218, 0.1515], ["O", "8f", 0.124, 0.2341, 0.6247], ["O", "8f", 0.1375, 0.0368, 0.991]], "relaxed_in": "r²SCAN", "starting_structure": "a calculated one from the Alexandria database"}, "values": {"band_gap_eV": 3.12, "gap_type": "indirect", "valence_top_at": "near k = (0.06, 0.01, −0.36)", "conduction_bottom_at": "Γ", "least_direct_gap_eV": 3.23, "least_direct_gap_at": "Γ", "band_gap_with_spin_orbit_eV": 3.09, "least_direct_gap_with_spin_orbit_eV": 3.2}, "ground_state": {"method": "r²SCAN", "program": "dft", "energy_above_hull_meV_per_atom": 1, "band_gap_eV": 2.06, "band_gap_with_spin_orbit_eV": 2.04, "magnetic_order": "none"}, "run_times": {"this_property": ["HSE06 single point with band energies, 2 runs (20 atoms): 9 s (12 k-points, bands at 1 k-point) and 31 s (36 k-points, bands at 6 k-points) on 16 vCPUs (AMD EPYC).", "HSE06+SOC single point with band energies (20 atoms, 12 k-points, bands at 1 k-point): 44 s on 32 vCPUs (AMD EPYC).", "Together these used 34 vCPU-minutes."]}}